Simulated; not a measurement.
{"formula": "Li2O2", "space_group": "P6_3/mmc", "property": "surface energy and band edges", "of": {"face": "(1 0 -1 1)", "termination": "half a plane of Li, with Li at 0.21 Å and O at 0.80 Å beneath it as cut"}, "method": {"name": "r²SCAN on a slab, with HSE06 for the band edges that are marked so", "program": "dft", "known_error": "In our tests on ten faces, ionisation energies were on average 0.4 eV off in HSE06 and 0.8 in r²SCAN, and up to 1.1 and 1.7 too low (MgO), and seven faces' affinities 0.3 and 0.4 eV off on average, and up to 0.9 and 1.2; the surface energy is untested."}, "notes": ["The band edges are the crystal's own, and leave out the face's states in the gap.", "The cut leaves half of one plane on each side, and a face that ends in a whole plane can have very different values.", "The cut breaks 35.9 Li–O (1.95 to 2.12 Å) bonds per nm², for the two new faces together.", "The slab is bare and stoichiometric. A learned potential (PET-OMat) chose its cut and starting positions, from which r²SCAN relaxed it, with its middle held. A reconstruction may have been missed.", "The remaining notes are on the crystal's structure and ground state.", "The gap in r²SCAN is typically 20 to 30% too narrow, by our tests."], "structure": {"cell": {"a": 3.112, "c": 7.595}, "sites": [["Li", "2a", 0, 0, 0], ["Li", "2c", "1/3", "2/3", 0.25], ["O", "4f", "1/3", "2/3", 0.6494]], "relaxed_in": "r²SCAN", "starting_structure": "a calculated one from the Materials Project", "slab": {"atoms": 112, "thickness_A": 17.8, "surface_cell": {"a": 6.22, "b": 8.21, "gamma": 79.1}}}, "values": {"surface_energy_J_per_m2": 0.89, "ionisation_energy_eV": 3.59, "electron_affinity_eV": 0.76, "ionisation_energy_hse06_eV": 4.45, "electron_affinity_hse06_eV": 0.01, "gap_at_face_eV": 2.66, "filled_surface_states_above_valence_top_eV": 0.18, "tensile_surface_stress_averaged_over_directions_N_per_m": 0.0, "outer_atoms_move_out_from_slab_middle_A": {"Li": -0.41}}, "ground_state": {"method": "r²SCAN", "program": "dft", "energy_above_hull_meV_per_atom": 0, "magnetic_order": "none"}, "run_times": {"this_property": ["The learned potential PET-OMat, first guess at the structure, which DFT may not use (8 atoms): 10 s on 4 vCPUs (AMD EPYC).", "The learned potential PET-OMat, screening and relaxations of candidate slabs, 3 runs (at most 128 atoms): from 97 s (1 face) to 11 min (13 faces) on 16 vCPUs (AMD EPYC), summing to 15 min.", "r²SCAN relaxation in a fixed cell, 6 runs (cell with vacuum): from 11 s (48 atoms, 18 k-points, 2 steps) to 69 s (112 atoms, 6 k-points, 4 steps) on 16 vCPUs, summing to 3.2 min.", "r²SCAN single point, 6 runs (cell with vacuum): from 8 s (40 atoms, 21 k-points) to 2.2 min (112 atoms, 12 k-points) on 16 vCPUs, summing to 3.4 min.", "r²SCAN single point, 6 runs: from 5 s (8 atoms, 231 k-points) to 45 s (32 atoms, 28 k-points, cell with vacuum) on 4 vCPUs (AMD EPYC), summing to 1.7 min.", "r²SCAN single point with band energies, 3 runs (cell with vacuum): from 18 s (48 atoms, 28 k-points, bands at 37 k-points) to 3.1 min (112 atoms, 12 k-points, bands at 20 k-points) on 16 vCPUs, summing to 3.8 min.", "r²SCAN single point with band energies, 2 runs (8 atoms, bands at 1 k-point): 1 s (192 k-points) and 1 s (147 k-points) on 4 vCPUs (AMD EPYC).", "HSE06 single point with band energies (8 atoms, 192 k-points, bands at 1 k-point): 6 s on 16 vCPUs (AMD EPYC).", "HSE06 single point, 3 runs (cell with vacuum): from 35 s (32 atoms, 12 k-points) to 4.7 min (80 atoms, 4 k-points) on 16 vCPUs (AMD EPYC), summing to 7.0 min.", "Together these used 8.7 vCPU-hours.", "These runs were for 3 cuts of its faces together."]}}